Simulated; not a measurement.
{"formula": "PbCu4(AsO4)3", "space_group": "P-1", "property": "band gap", "method": {"name": "HSE06, without phonons or spin–orbit coupling", "program": "dft", "known_error": "In our tests on nine magnetic oxides of copper, HSE06's gap was always wider than the measured one, by 1.4 eV on average."}, "notes": ["The least direct gap is taken within one spin.", "Spin–orbit coupling, which is left out, may narrow or close this gap.", "In our tests on 186 insulators with lead, it took 0.3 eV off the gap in the median, and up to 1.4.", "HSE06 with spin–orbit coupling isn't set up here for magnets.", "Coordinates of k are in the reciprocal axes of the conventional cell.", "The remaining notes are on the crystal's structure and ground state.", "r²SCAN binds monovalent Cu in oxides too weakly against divalent Cu and the metal, by about 0.1 eV for each Cu atom in our test against measurement. So it makes Cu₂O unstable against CuO and Cu, though the real one is stable.", "Without a U, r²SCAN can turn an insulating oxide or halide with moments into a metal.", "r²SCAN can give a metal moments that are too large, or that the real one lacks, and can choose the wrong order."], "caution": "The crystal's structure or ground state is in some doubt; see the notes after the results.", "structure": {"cell": {"a": 5.233, "b": 8.369, "c": 11.41, "alpha": 89.97, "beta": 89.56, "gamma": 93.88}, "sites": [["Pb", "2i", 0.0012, 0.456, 0.1697], ["Cu", "1a", 0, 0, 0], ["Cu", "1g", 0, 0.5, 0.5], ["Cu", "2i", 0.228, 0.9582, 0.521], ["Cu", "2i", 0.4645, 0.9182, 0.8207], ["Cu", "2i", 0.4897, 0.2884, 0.6678], ["As", "2i", 0.0151, 0.9007, 0.2672], ["As", "2i", 0.4653, 0.3365, 0.39], ["As", "2i", 0.4624, 0.2714, 0.948], ["O", "2i", 0.135, 0.2842, 0.736], ["O", "2i", 0.1707, 0.9744, 0.1447], ["O", "2i", 0.2007, 0.9678, 0.6868], ["O", "2i", 0.2167, 0.6085, 0.6175], ["O", "2i", 0.2284, 0.3911, 0.9841], ["O", "2i", 0.2572, 0.8928, 0.3649], ["O", "2i", 0.2942, 0.5049, 0.3932], ["O", "2i", 0.3146, 0.0835, 0.9173], ["O", "2i", 0.3285, 0.752, 0.9431], ["O", "2i", 0.3763, 0.2242, 0.5096], ["O", "2i", 0.3735, 0.2441, 0.2651], ["O", "2i", 0.3791, 0.6601, 0.1751]], "relaxed_in": "r²SCAN", "starting_structure": "a calculated one from the Materials Project"}, "values": {"band_gap_eV": 1.19, "gap_type": "indirect", "valence_top_at": "zone-boundary point k = (0, 0.5, 0.5)", "conduction_bottom_at": "zone-boundary point k = (0.5, 0, 0.5)", "least_direct_gap_eV": 1.24, "least_direct_gap_at": "zone-boundary point k = (0, 0.5, 0.5)", "band_gap_with_spin_orbit_eV": null, "sizes_of_the_largest_moments_within_atomic_spheres_μB": {"Cu": 0.77}}, "ground_state": {"method": "r²SCAN", "program": "dft", "energy_above_hull_meV_per_atom": 3, "band_gap_eV": 0.0, "band_gap_with_spin_orbit_eV": 0.0, "magnetic_order": "ferrimagnetic", "kind_of_order_is_decided_in_this_method": false}, "notes_on_the_results": {"notes": ["Both edges belong to the minority spin.", "The structure was relaxed as a metal's, since r²SCAN leaves it no gap.", "The remaining notes are on the crystal's structure and ground state.", "The magnetic order is undecided, since the lowest states are too close to rank with confidence.", "The gap depends on the order: in r²SCAN and on the same k-points, another state, with opposed spins and no net moment, has a gap of 0.21 eV.", "The ground state's Fermi level lies about 0.7 eV below a gap of about 1.2 eV, with 6 holes between them for every 40 atoms."]}, "run_times": {"this_property": ["HSE06 single point with band energies, 2 runs (40 atoms, 36 k-points, spin-polarised): 2.8 min (bands at 5 k-points) and 3.0 min (bands at 7 k-points) on 32 vCPUs (AMD EPYC)."]}}